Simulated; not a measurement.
{"property": "hyperfine couplings of a paramagnetic defect, as ESR and ENDOR would see them", "host": "quartz-type GeO₂", "formula": "GeO2", "defect": "Y on a site of Ge next to a vacancy of O", "symbol": "Y_Ge–v_O", "charge": 0, "spin_S": "1/2", "method": "Every coupling is calculated by DFT, and not measured, in the plane-wave PAW program VASP 6.6.1 (a patched build), with the tensors as in Szász, Hornos, Marsman and Gali (Phys. Rev. B 88, 075202). Each is under its method's name: the screened hybrid HSE06; DD-PBE0, an unscreened hybrid with a share of 1/ε∞ = 0.339 of exact exchange (with ε∞ from r²SCAN in our DFT code); the meta-GGA r²SCAN; or the GGA PBEsol. With less exact exchange a trapped carrier tends to spread further. The cell has 126 sites, on r²SCAN's lattice from our DFT code, with the Γ point alone, a cutoff of 400 eV and the PAW files Ge_d_GW, O and Y_sv. The starting structure and the spin came from an earlier search over sites, shapes and spins, in r²SCAN and HSE06 in our DFT code. HSE06 relaxed it at that spin, aiming at forces under 0.05 eV/Å. Each method was then made self-consistent at that one structure and spin, from HSE06's orbitals. The contact term includes VASP's perturbative term for the core's polarisation at O, which VASP finds with a GGA's potential in every method. It leaves out the frozen core's polarisation at Ge and Y. The calculation is scalar-relativistic, with no spin–orbit coupling, and so has no g shift and no orbital term. It has no vibrations either. Nuclear spins, moments and abundances are from EasySpin's table, after Stone (IAEA INDC(NDS)-0658 and 0650).", "lab_check": "For nuclei other than transition-metal guests' own, the method passed its check against 73 measured couplings of 45 centres: HSE06's median error in a coupling's size was 7%, with 65 within 30%. DD-PBE0's was 7%, r²SCAN's 10% and PBEsol's 19%. HSE06's median error in 16 measured quadrupole couplings' sizes was 8%, and 58 of 71 centres had the point group of their source's model. Signs weren't checked, and many of the measured values were read from abstracts or from others' tables. Another 8 measured centres have no finished calculation.", "known_error": "In tests in HSE06 on a few centres, the largest coupling of the atom with the most spin changed by up to 7% in a cell twice as large (5 centres, in SiC, AlN, Si₃N₄ and HfO₂), by up to 3% with a higher cutoff and finer grids (9 centres), and by under 1% when relaxed further (10). In the first two of those tests, weaker couplings changed by up to 11% and 6%. All of those were at the Γ point. For five more centres in smaller cells of InGaZnO₄, In₂O₃ and ZnO, three of them at a mean-value point, the higher cutoff and finer grids changed none by over 4%. In narrower gaps the spin reaches further, and the errors are larger: for Se⁺ in Si, in PBEsol, 512 sites on a mesh changed the nearest Si's coupling by about 20%, and a weaker one by over a factor of two. Each PAW file was tested on a few small radicals or free ions, against all-electron X2C in PySCF in the same functional, with the coupling's operator by our own code. Each isotope below has VASP's error in a for the worst test with s-like spin, and for the worst with pure p or d spin, whose a comes from polarisation alone, where there was such a test. Those errors are percentages of the all-electron HSE06 value, and a positive one lies on the side away from zero. With p or d spin, much of r²SCAN's and PBEsol's difference from HSE06 in a is this error in the core's treatment, so b and the atoms' spins compare the functionals more fairly. The field gradients weren't tested in that way. Quadrupole couplings of B, Zn, Ga, Ge and In may be somewhat off. Searching 61 defects again, with three times the random moves, found a lower state at 7 of their 183 stable charges (4%).", "definitions": "Couplings are for H = S·A·I, with the state's whole spin S, and include the sign of the isotope's magnetic moment. The isotropic part a is the contact term. The axial part b is half of the dipolar principal value of largest size, so an axial tensor has a + 2b along its axis and a − b across it. At g = 2, 28.0 MHz splits a line by 1 mT. Vzz is the electric field gradient's principal value of largest size, and η is |Vxx − Vyy|/|Vzz|. In the methods other than HSE06, b and Vzz are from the principal values whose axes lie nearest to HSE06's. An atom's spin is the net spin, in electrons, of all the space that is nearer to it than to any other atom, so a vacancy's is shared among its neighbours. The parts by angular momentum are those within its PAW sphere, which misses much of a diffuse orbital and can take in some of a neighbour's. Places are in Å from the defect's middle. They and the axes are in the Cartesian frame of the primitive cell below. A small v is a vacancy.", "notes": ["In the search this charge was never the lowest, at any Fermi level in the gap, so it would be seen only out of equilibrium, as after light or irradiation."], "structure_in_HSE06": {"in_words": "One O lies between the sites, with 2 Ge at 1.79 to 1.82 Å and 1 Y at 2.62 Å. One Y lies 0.70 Å from a 4-fold site of Ge, with 6 O at 2.07 to 3.01 Å. A 2-fold site of O is empty, 1.65 Å from the O and 1.08 Å from the Y. A 2-fold site of O is empty, 1.21 Å from the O and 3.72 Å from the Y. The two empty sites are 2.79 Å apart. Those two atoms are 2.62 Å apart. A host's atom between the sites, with an empty site beside it, has sometimes just swung aside, with its bonds whole.", "atoms_as_element_x_y_z_spin": ["O 0.80 -0.01 -0.04 0.13", "Y -1.76 0.09 0.50 0.00", "Ge 0.79 -0.63 -1.75 0.53", "Ge 2.33 0.27 0.85 0.00", "O -3.22 -0.54 -0.82 0.00", "O -2.46 -0.87 2.21 0.00", "O -2.73 1.81 1.22 0.00", "O 3.78 0.40 -0.08 0.01"]}, "spin_on_all_atoms_by_element": {"HSE06": {"Ge": 0.54, "O": 0.46, "Y": 0.0}, "DD-PBE0": {"Ge": 0.55, "O": 0.45, "Y": 0.0}, "r²SCAN": {"Ge": 0.52, "O": 0.47, "Y": 0.0}, "PBEsol": {"Ge": 0.49, "O": 0.5, "Y": 0.0}}, "isotopes": {"¹⁷O": {"I": "5/2", "γ/2π_MHz/T": -5.774, "Q_barn": -0.0256, "natural_abundance_percent": 0.038, "tests_on_radicals": {"with s-like spin": {"all_electron_a_in_HSE06_MHz": -275, "VASP's_error_percent": {"HSE06": 3, "r²SCAN": 15, "PBEsol": 6}}, "with pure p spin": {"all_electron_a_in_HSE06_MHz": -58.8, "VASP's_error_percent": {"HSE06": 5, "r²SCAN": 69, "PBEsol": 19}}, "VASP's_error_in_b_in_HSE06_percent": 2}}, "⁸⁹Y": {"I": "1/2", "γ/2π_MHz/T": -2.095, "natural_abundance_percent": 100.0, "tests_on_radicals": {"with pure d spin": "none", "with s-like spin": {"all_electron_a_in_HSE06_MHz": -782, "VASP's_error_percent": {"HSE06": 3, "r²SCAN": 4, "PBEsol": 3}}, "VASP's_error_in_b_in_HSE06_percent": 8}}, "⁷³Ge": {"I": "9/2", "γ/2π_MHz/T": -1.49, "Q_barn": -0.19, "natural_abundance_percent": 7.73, "tests_on_radicals": {"with s-like spin": {"all_electron_a_in_HSE06_MHz": -209, "VASP's_error_percent": {"HSE06": -3, "r²SCAN": -4, "PBEsol": 0}}, "with pure p spin": {"all_electron_a_in_HSE06_MHz": -60.2, "VASP's_error_percent": {"HSE06": -12, "r²SCAN": -18, "PBEsol": 1}}, "VASP's_error_in_b_in_HSE06_percent": -1}}}, "about_the_shells": "No symmetry was imposed on the runs. The approximate point group has those of the crystal's operations that keep the nearby atoms within 0.07 Å (0.2 Å in a flexible network, if its bonds match), and the main spins and their couplings within 15%, in HSE06 or on a mesh if one was run. Spins and tensors are averaged over it, since the supercell and its k-point often have less symmetry than the defect. Where they split like nuclei by more than that, the group found is too low. A shell is the nuclei of one element that lie about as far from the defect's middle and whose principal values match within about 5% of the largest, by symmetry or by chance. Its values are their mean, and its place, neighbours and axis are those of one of them. Only the defect's own atoms, those with the most spin and the most strongly coupled are given, and none that lies nearly as close to the defect's image in the next cell. The values are for one frozen structure, whose spin can be gathered on fewer atoms than ESR finds. A real centre that hops or tunnels between like distortions shows their average, and one on another of the host's sites may differ.", "approximate_point_group": "C1", "shells": [{"nucleus": "¹⁷O", "count": 1, "role": "the defect's own", "place_Å": "0.80 -0.01 -0.04", "from_the_nearest_atom_with_the_most_spin_Å": 1.82, "neighbours": "2 Ge at 1.79 to 1.82 Å and 1 Y at 2.62 Å", "spin_on_each_atom": {"HSE06": 0.125, "DD-PBE0": 0.124, "r²SCAN": 0.127, "PBEsol": 0.127}, "spin_in_its_sphere_in_HSE06": {"s": 0.007, "p": 0.101}, "isotropic_a_MHz": {"HSE06": -57.2, "DD-PBE0": -59.1, "r²SCAN": -61.8, "PBEsol": -53.8}, "core's_part_of_a_in_HSE06_MHz": 16.9, "axial_b_MHz": {"HSE06": -21.1, "DD-PBE0": -21.2, "r²SCAN": -21.4, "PBEsol": -20.0}, "principal_values_in_HSE06_MHz": [-99.3, -36.8, -35.4], "axis_of_b_in_HSE06": "-0.43 0.47 0.77", "quadrupole_coupling_eQVzz/h_MHz": {"HSE06": 6.89, "DD-PBE0": 6.92, "r²SCAN": 6.68, "PBEsol": 6.68}, "η_in_HSE06": 0.61}, {"nucleus": "⁸⁹Y", "count": 1, "role": "the defect's own", "place_Å": "-1.76 0.09 0.50", "from_the_nearest_atom_with_the_most_spin_Å": 3.47, "neighbours": "6 O at 2.07 to 3.01 Å", "spin_on_each_atom": {"HSE06": 0.002, "DD-PBE0": 0.002, "r²SCAN": 0.003, "PBEsol": 0.004}, "spin_in_its_sphere_in_HSE06": {"s": 0.001, "p": 0.001, "d": 0.001}, "isotropic_a_MHz": {"HSE06": -3.67, "DD-PBE0": -3.22, "r²SCAN": -5.01, "PBEsol": -5.77}, "axial_b_MHz": {"HSE06": -0.38, "DD-PBE0": -0.36, "r²SCAN": -0.43, "PBEsol": -0.47}, "principal_values_in_HSE06_MHz": [-4.43, -3.33, -3.26], "axis_of_b_in_HSE06": "0.97 -0.05 -0.24"}, {"nucleus": "⁷³Ge", "count": 1, "role": "the one with the most spin in HSE06", "place_Å": "0.79 -0.63 -1.75", "neighbours": "3 O at 1.77 to 1.82 Å", "spin_on_each_atom": {"HSE06": 0.528, "DD-PBE0": 0.541, "r²SCAN": 0.511, "PBEsol": 0.472}, "spin_in_its_sphere_in_HSE06": {"s": 0.2, "p": 0.175, "d": 0.003}, "isotropic_a_MHz": {"HSE06": -703, "DD-PBE0": -722, "r²SCAN": -683, "PBEsol": -638}, "axial_b_MHz": {"HSE06": -20.9, "DD-PBE0": -21.7, "r²SCAN": -20.0, "PBEsol": -17.6}, "principal_values_in_HSE06_MHz": [-745, -682, -682], "axis_of_b_in_HSE06": "0.87 -0.44 -0.23", "quadrupole_coupling_eQVzz/h_MHz": {"HSE06": 25.9, "DD-PBE0": 27.7, "r²SCAN": 24.7, "PBEsol": 19.7}, "η_in_HSE06": 0.87}, {"nucleus": "¹⁷O", "count": 1, "place_Å": "2.50 -0.87 -3.65", "from_the_nearest_atom_with_the_most_spin_Å": 2.57, "neighbours": "2 Ge at 1.76 to 1.78 Å", "spin_on_each_atom": {"HSE06": 0.085, "DD-PBE0": 0.085, "r²SCAN": 0.086, "PBEsol": 0.088}, "spin_in_its_sphere_in_HSE06": {"s": 0.012, "p": 0.05}, "isotropic_a_MHz": {"HSE06": -103, "DD-PBE0": -104, "r²SCAN": -108, "PBEsol": -99.7}, "core's_part_of_a_in_HSE06_MHz": 6.68, "axial_b_MHz": {"HSE06": -10.3, "DD-PBE0": -10.3, "r²SCAN": -10.8, "PBEsol": -10.2}, "principal_values_in_HSE06_MHz": [-123, -92.4, -92.1], "axis_of_b_in_HSE06": "-0.58 0.12 0.80", "quadrupole_coupling_eQVzz/h_MHz": {"HSE06": -6.88, "DD-PBE0": -6.94, "r²SCAN": -6.6, "PBEsol": -6.55}, "η_in_HSE06": 0.88}, {"nucleus": "¹⁷O", "count": 1, "place_Å": "-0.69 -1.60 -1.60", "from_the_nearest_atom_with_the_most_spin_Å": 1.78, "neighbours": "2 Ge at 1.77 to 1.78 Å and 1 Y at 2.90 Å", "spin_on_each_atom": {"HSE06": 0.097, "DD-PBE0": 0.095, "r²SCAN": 0.099, "PBEsol": 0.102}, "spin_in_its_sphere_in_HSE06": {"s": 0.005, "p": 0.082}, "isotropic_a_MHz": {"HSE06": -42.8, "DD-PBE0": -44.4, "r²SCAN": -46.4, "PBEsol": -39.4}, "core's_part_of_a_in_HSE06_MHz": 13.6, "axial_b_MHz": {"HSE06": -17.2, "DD-PBE0": -17.2, "r²SCAN": -17.7, "PBEsol": -17.0}, "principal_values_in_HSE06_MHz": [-77.2, -25.9, -25.1], "axis_of_b_in_HSE06": "0.94 0.02 -0.34", "quadrupole_coupling_eQVzz/h_MHz": {"HSE06": -6.3, "DD-PBE0": -6.35, "r²SCAN": -6.07, "PBEsol": -6.04}, "η_in_HSE06": 0.83}, {"nucleus": "¹⁷O", "count": 1, "place_Å": "0.11 0.74 -2.65", "from_the_nearest_atom_with_the_most_spin_Å": 1.77, "neighbours": "2 Ge at 1.75 to 1.77 Å", "spin_on_each_atom": {"HSE06": 0.085, "DD-PBE0": 0.083, "r²SCAN": 0.086, "PBEsol": 0.091}, "spin_in_its_sphere_in_HSE06": {"s": 0.003, "p": 0.073}, "isotropic_a_MHz": {"HSE06": -21.8, "DD-PBE0": -22.9, "r²SCAN": -24.9, "PBEsol": -20.3}, "core's_part_of_a_in_HSE06_MHz": 12.4, "axial_b_MHz": {"HSE06": -15.5, "DD-PBE0": -15.5, "r²SCAN": -15.7, "PBEsol": -15.3}, "principal_values_in_HSE06_MHz": [-52.8, -6.8, -5.71], "axis_of_b_in_HSE06": "0.78 -0.60 0.17", "quadrupole_coupling_eQVzz/h_MHz": {"HSE06": -6.44, "DD-PBE0": -6.49, "r²SCAN": -6.19, "PBEsol": -6.19}, "η_in_HSE06": 0.88}, {"nucleus": "¹⁷O", "count": 1, "place_Å": "2.39 -3.47 -2.56", "from_the_nearest_atom_with_the_most_spin_Å": 3.36, "neighbours": "2 Ge at 1.74 to 1.76 Å", "spin_on_each_atom": {"HSE06": 0.021, "DD-PBE0": 0.02, "r²SCAN": 0.021, "PBEsol": 0.023}, "spin_in_its_sphere_in_HSE06": {"s": 0.001, "p": 0.01}, "isotropic_a_MHz": {"HSE06": -7.89, "DD-PBE0": -7.92, "r²SCAN": -8.93, "PBEsol": -8.4}, "core's_part_of_a_in_HSE06_MHz": 1.6, "axial_b_MHz": {"HSE06": -2.34, "DD-PBE0": -2.3, "r²SCAN": -2.7, "PBEsol": -2.53}, "principal_values_in_HSE06_MHz": [-12.6, -5.62, -5.47], "axis_of_b_in_HSE06": "-0.39 0.85 0.36", "quadrupole_coupling_eQVzz/h_MHz": {"HSE06": -7.51, "DD-PBE0": -7.54, "r²SCAN": -7.26, "PBEsol": -7.24}, "η_in_HSE06": 0.52}, {"nucleus": "¹⁷O", "count": 1, "place_Å": "4.28 0.43 -5.57", "from_the_nearest_atom_with_the_most_spin_Å": 5.28, "neighbours": "2 Ge at 1.72 to 1.76 Å", "spin_on_each_atom": {"HSE06": 0.005, "DD-PBE0": 0.004, "r²SCAN": 0.006, "PBEsol": 0.008}, "spin_in_its_sphere_in_HSE06": {"p": 0.004}, "isotropic_a_MHz": {"HSE06": -2.56, "DD-PBE0": -2.34, "r²SCAN": -3.44, "PBEsol": -3.68}, "core's_part_of_a_in_HSE06_MHz": 0.69, "axial_b_MHz": {"HSE06": -0.94, "DD-PBE0": -0.85, "r²SCAN": -1.15, "PBEsol": -1.31}, "principal_values_in_HSE06_MHz": [-4.43, -1.66, -1.58], "axis_of_b_in_HSE06": "0.56 0.68 -0.47", "quadrupole_coupling_eQVzz/h_MHz": {"HSE06": -7.82, "DD-PBE0": -7.85, "r²SCAN": -7.56, "PBEsol": -7.58}, "η_in_HSE06": 0.5}], "agreement_between_methods": {"about": "Each is against HSE06. The overlap is 1 − Σ|s − s′|/Σ(|s| + |s′|) over all atoms, and is 1 where their spins are the same. The counts and the mean are over the shells above that have a principal value of 5 MHz or more in HSE06, and the mean is of the changes' sizes, in the principal value whose axis lies nearest to that of HSE06's largest.", "DD-PBE0": {"overlap_of_the_atoms'_spins": 0.99, "shells_with_the_same_sign_of_a": "6 of 6", "same_strongest_shell": true, "mean_change_in_the_largest_principal_value_percent": 2}, "r²SCAN": {"overlap_of_the_atoms'_spins": 0.98, "shells_with_the_same_sign_of_a": "6 of 6", "same_strongest_shell": true, "mean_change_in_the_largest_principal_value_percent": 7}, "PBEsol": {"overlap_of_the_atoms'_spins": 0.94, "shells_with_the_same_sign_of_a": "6 of 6", "same_strongest_shell": true, "mean_change_in_the_largest_principal_value_percent": 6}}, "host_crystal": {"space_group": "P3_121", "primitive_cell_Å": ["4.9873 0.0000 0.0000", "-2.4936 4.3191 0.0000", "0.0000 0.0000 5.6746"], "supercell_matrix": [[0, 1, -2], [2, -1, 0], [-3, -2, 0]], "nearest_image_Å": 12.4}, "run_times": ["a rough start in PBEsol or PBEsol+U, an HSE06 relaxation, and the couplings in HSE06 and then in the three other methods, in VASP (125 atoms): 6,053 s on 16 vCPUs (Intel Xeon)."]}